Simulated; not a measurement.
{"formula": "TlNpO3", "space_group": "P4/mbm", "property": "band gap", "method": {"name": "HSE06, without phonons or spin–orbit coupling", "program": "dft", "known_error": "We have no test on such magnets, and in our tests on four magnetic dioxides of actinides HSE06 missed the measured gap by 0.3 eV on average."}, "notes": ["The least direct gap is taken within one spin.", "Spin–orbit coupling, which is left out, splits a partly filled f shell, and may change this gap markedly.", "The remaining notes are on the crystal's structure and ground state.", "A partly filled 5f shell has several states in r²SCAN, and a calculation can end in one that is up to 0.1 eV per atom above the lowest, with another gap and another ranking of the magnetic orders.", "The ground state's moments on neptunium are the spins alone, without the orbital moments that spin–orbit coupling brings. The real moments on neptunium, and their order, may be quite different, or they may vanish.", "r²SCAN puts the filled 5f levels of neptunium too high and the empty ones too low, so the real gap may be much wider than r²SCAN's, as it was by 1.5 to 2 eV in our tests of three dioxides.", "r²SCAN can choose the wrong magnetic order, or give one to a crystal that really has none."], "caution": "The crystal's structure or ground state is in some doubt; see the notes after the results.", "values": {"band_gap_eV": 2.44, "gap_type": "indirect", "valence_top_at": "M", "conduction_bottom_at": "A", "least_direct_gap_eV": 2.7, "least_direct_gap_at": "Γ", "band_gap_with_spin_orbit_eV": null}, "structure": {"cell": {"a": 6.131, "c": 4.349}, "sites": [["Tl", "2a", 0, 0, 0], ["Np", "2c", 0, 0.5, 0.5], ["O", "2d", 0, 0.5, 0], ["O", "4h", 0.2307, 0.7307, 0.5]], "relaxed_in": "r²SCAN", "starting_structure": "a calculated one, made by putting other elements into a structure from the Materials Project or the Crystallography Open Database and relaxing it with the learned potential PET-OMat"}, "ground_state": {"method": "r²SCAN", "program": "dft", "energy_above_hull_meV_per_atom": 43, "band_gap_eV": 0.59, "band_gap_with_spin_orbit_eV": 0.47, "magnetic_order": "ferromagnetic", "kind_of_order_is_decided_in_this_method": false}, "notes_on_the_results": {"notes": ["Both edges belong to the majority spin.", "HSE06 with spin–orbit coupling isn't set up here for magnets. The change that the coupling makes in r²SCAN would leave a gap of 2.32 eV, but what it does to this partly filled shell there needn't hold in HSE06.", "The remaining notes are on the crystal's structure and ground state.", "The magnetic order is undecided, since an order that lay near or below parallel spins in rougher runs has no final run on this structure.", "The gap depends on the magnetic order: on the k-points of the final runs in r²SCAN, an order with opposed spins at +1.7 meV per Np has a gap about 0.5 eV wider than the given order's.", "A distortion to a lower symmetry strains the crystal by up to 0.9%, which is averaged out in the structure that is given."]}, "run_times": {"this_property": ["HSE06 single point with band energies, with its SCF unconverged, 2 runs (10 atoms, 54 k-points, bands at 9 k-points, spin-polarised): 50 to 73 s each on 16 vCPUs (Intel Xeon).", "PBEsol+U single point, 3 runs (10 atoms, 16 k-points, spin-polarised): 18 to 52 s each on 4 vCPUs (Intel Xeon), summing to 88 s.", "PBEsol+U search for the lowest filling of the orbitals (10 atoms, 16 k-points, spin-polarised, light settings): 2.3 min on 4 vCPUs (Intel Xeon).", "HSE06 single point with band energies (10 atoms, 54 k-points, bands at 9 k-points, spin-polarised): 5.2 min on 16 vCPUs (Intel Xeon).", "Together these used 2.2 vCPU-hours."]}}